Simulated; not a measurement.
{"formula": "Ir3Zn5", "space_group": "I4/mmm", "property": "optical response and colour of a metal", "method": {"name": "r²SCAN", "program": "dft", "known_error": "In our tests on 21 metals, its reflectance near 633 nm missed the measured one by 4 percentage points in the median, but by 19 to 28 in copper, TiN and AuAl₂, and in an earlier test by 38 in VN."}, "notes": ["The spectrum is that of independent particles, without local fields or spin–orbit coupling. The free electrons' damping isn't calculated, but taken as 0.1 eV. The transitions between bands are smeared by 0.1 eV, and their lifetimes, which would smooth peaks and dips, are left out.", "A reflectance is a flat surface's at normal incidence, and the colour is that of its mirror reflection in daylight. They and ε are means over polarisations. The film is free-standing and has that mean ε, and the sunlight is AM1.5G. The sphere is far smaller than the wavelength, and a value for a range is a mean over photon energy.", "The lowest plasmon is taken as the first energy at which ε₁ rises through zero with an ε₂ under 2, or under 5 if that zero is sharp. The strongest peak of energy loss can lie far higher. Over 8 eV ε₁ often grazes zero, so the plasmon can be many eV wide, and another zero could have counted. Its energy hasn't been tested against measurement."], "caution": "The crystal's structure or ground state is in some doubt; see the notes after the results.", "structure": {"cell": {"a": 4.283, "c": 11.834}, "sites": [["Ir", "2a", 0, 0, 0], ["Ir", "4e", 0, 0, 0.2507], ["Zn", "2b", 0, 0, 0.5], ["Zn", "8g", 0, 0.5, 0.1272]], "relaxed_in": "r²SCAN", "starting_structure": "a calculated one from the Alexandria database"}, "values": {"unscreened_plasma_energy_of_free_electrons_eV": 5.62, "least_unscreened_plasma_energy_over_polarisations_eV": 4.99, "polarisation_of_plasmon_and_onset": "across c", "lowest_plasmon_eV": 18.71, "interband_onset_eV": null, "reflectance_percent": {"450 nm": 50, "550 nm": 57, "633 nm": 61, "650 nm": 62}, "permittivity_at_633_nm": {"ε1": -7.5, "ε2": 19}, "interband_ε2": {"0.5 eV": 45, "0.75 eV": 44, "1 eV": 27, "1.25 eV": 24, "1.5 eV": 26, "2 eV": 18, "3 eV": 11, "5 eV": 7.3}, "plasmonic_quality_−ε1/ε2_at_633_nm": 0.39, "colour_CIELAB": {"L*": 80, "a*": 0, "b*": 7, "C*": 7}, "sunlight_absorbed_by_an_opaque_piece_percent": 38, "daylight_through_a_10_nm_film_percent": 27, "width_of_hyperbolic_range_eV": 0.0, "absorption_of_a_small_sphere_in_water_um2_per_um3": {"400 to 700 nm": 18, "700 to 1350 nm": 5.2}, "mean_interband_ε2_from_800_to_2500_nm": 32}, "ground_state": {"method": "r²SCAN", "program": "dft", "energy_above_hull_meV_per_atom": 65, "magnetic_order": "none"}, "notes_on_the_results": {"notes": ["The free electrons' plasma energy is 5.62 eV (5.9 across c and 5.0 along c). The plasmon is given for light polarised across c, where the crystal conducts best. That polarisation's ε₁ first rises through zero at 3.75 eV, but with an ε₂ of 6.8 that is too damped to count as a plasmon. The lowest zero that is sharp, or has little loss, is the plasmon at 18.71 eV.", "For light polarised across c, the ε₂ of the transitions between bands is already over 1 at 0.3 eV, the lowest energy that is looked at, so no onset is given. A clear window, in which it stays under 1 just above the plasmon, is looked for only where the plasmon lies under 5 eV.", "At 633 nm, depending on the polarisation, it reflects 64% across c and 55% along c, a contrast of 10 points by the unrounded values.", "The absorption of a small sphere of it in water has no strong, clear peak between 0.5 and 5 eV, but rises to 50 μm² per μm³ by 5 eV. The sphere's plasmon needs ε₁ near −3.5 and a small ε₂.", "From 5.51 eV to 6.55 eV, ε₁ is negative for one polarisation and positive for another, and that is the widest of several such stretches. But to count as hyperbolic it has to be larger in size than ε₂ in both, and no such range is 0.05 eV wide. Within that stretch it comes nearest at 5.92 eV, where ε is 1.8 + 8.0i across c and −1.6 + 7.5i along c.", "The remaining notes are on the crystal's structure and ground state.", "The crystal's relaxation began in space group Fmmm with 8 atoms in the primitive cell, and ended within 0.03 Å of the higher symmetry of space group I4/mmm.", "Another structure of this formula, one from Alexandria in space group Cmmm, lies 16 meV per atom below the crystal."]}, "run_times": {"this_property": ["r²SCAN single point with independent-particle optics (8 atoms, 576 k-points, 108 bands, k·p interpolation between the k-points): 88 s on 4 vCPUs (Intel Xeon)."]}}